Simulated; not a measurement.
{"formula": "Pd2AgAu", "space_group": "I4/mmm", "property": "Mössbauer parameters", "of": {"nucleus": "197Au"}, "method": {"name": "r²SCAN", "program": "dft", "known_error": "Those of linear gold(I) were 11 to 38% too small, and those of square-planar gold(III) up to 1.9 mm/s off, most of all where the measured one is near zero."}, "notes": ["Spin–orbit coupling is left out, which can move the gradients at and beside Au. In our tests it moved some heavy elements' by next to nothing, and Bi's in Bi₂Se₃ by over half."], "values": {"sites": {"Au": {"isomer_shift_mm_per_s": null, "quadrupole_splitting_mm_per_s": -0.44, "Vzz_1e21_V_per_m2": -4.13, "asymmetry": 0, "Vzz_axis": "along c"}}}, "structure": {"cell": {"a": 4.018, "c": 7.964}, "sites": [["Pd", "4d", 0, 0.5, 0.25], ["Ag", "2a", 0, 0, 0], ["Au", "2b", 0, 0, 0.5]], "relaxed_in": "r²SCAN", "starting_structure": "a calculated one from the Alexandria database"}, "ground_state": {"method": "r²SCAN", "program": "dft", "energy_above_hull_meV_per_atom": 11, "magnetic_order": "none"}, "notes_on_the_results": {"notes": ["The parameters are for atoms at rest. Velocities are for the γ ray of 77.3 keV. The splitting has the sign of eQVzz, for the ground level's tabulated quadrupole moment Q of +547 mb (Stone, IAEA, INDC(NDS)-0833, 2021).", "At Au the isomer shift comes out as +0.94 mm/s.", "By Löwdin's projections in the DFT code, Au's d orbitals hold 9.75 electrons, and dxy + dx²−y² − (dxz + dyz)/2 − dz² is 0.00, with z along the axis of Vzz. These counts move charge from anions to cations, so they compare only between sites with like neighbours, and to about 0.03 electron. A positive imbalance makes Vzz more positive, but uneven p orbitals, which aren't counted, often outweigh it.", "The isomer shift is against a source in Pt, from the density at the nucleus by a straight line that is fitted to the measured shifts of 12 sites. It misses those by nearly a fifth of their range, so the shift isn't given as a value.", "The remaining notes are on the crystal's structure and ground state.", "The crystal lies 11 meV per atom above another structure of this formula, one built by analogy with a form of LiPd₂Au, in space group Imma."]}, "run_times": {"this_property": ["r²SCAN single point with electric field gradients (4 atoms, 16,000 k-points): 2.2 min on 4 vCPUs (Intel Xeon).", "r²SCAN single point with electric field gradients on a coarser k-mesh as a check (4 atoms, 6,400 k-points): 26 s on 4 vCPUs (Intel Xeon).", "r²SCAN single point (4 atoms, 3,456 k-points): 26 s on 4 vCPUs (Intel Xeon).", "Together these used 12 vCPU-minutes."]}}